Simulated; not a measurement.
{"formula": "RbLi2NbS4", "space_group": "I-42m", "property": "orbital make-up of the electronic states", "method": {"name": "r²SCAN+rVV10, with Löwdin's projections of the states", "program": "our DFT code", "known_error": "In our tests on 61 crystals, our DFT code and VASP agreed within 0.05 eV on a centre and 1 point on a share nine times in ten, but another choice of orbitals often changes a share by 10 to 60% of itself, and typically moves a centre by 0.1 eV, or by 0.3 for an early metal's d and 0.7 for a metal's p."}, "notes": ["Our DFT code projects the states on free atoms' orbitals, made orthogonal by Löwdin's method, and our own script averages over energy, so counts and shares are approximate.", "A shell's centre is the mean energy of the middle 80% of its filled states, over all its element's atoms, and its marks are the means around their 10% and 90% points. Its count includes its share of the bonds, so a formally empty shell has one too.", "Energies are from the valence-band top, and states are counted down to −17 eV. A shell may have gaps between its marks, so its centre is a mean and needn't be a level. Weight in a distant band can pull a mark far out, and the centre too.", "The shares of the highest filled and the lowest empty state are means over any states that are degenerate with them. Those within 0.3 eV can differ, since a flatter band nearby can outweigh that state.", "The rest of the states lies in shells that aren't named, such as most elements' outer s, or in no orbital, as between the atoms. Most metals' empty p shells aren't projected on, so their neighbours' counts and shares take in part of that weight.", "These states are calculated without spin–orbit coupling, which would split Rb 4p.", "The remaining notes are on the crystal's structure and ground state.", "The gap in r²SCAN+rVV10 is typically 20 to 30% too narrow, by our tests."], "structure": {"cell": {"a": 6.74, "c": 8.549}, "sites": [["Rb", "2a", 0, 0, 0], ["Li", "4d", 0, 0.5, 0.25], ["Nb", "2b", 0, 0, 0.5], ["S", "8i", 0.1935, 0.1935, 0.3426]], "relaxed_in": "r²SCAN+rVV10", "starting_structure": "a calculated one from the Alexandria database"}, "values": {"filled_shells": {"Rb 4p": {"electrons_per_atom": 6.0, "centre_eV": -9.24, "lower_mark_eV": -9.5, "upper_mark_eV": -9.1}, "Nb 4d": {"electrons_per_atom": 3.8, "centre_eV": null, "lower_mark_eV": null, "upper_mark_eV": -1.4}, "S 3p": {"electrons_per_atom": 4.8, "centre_eV": -1.47, "lower_mark_eV": -2.7, "upper_mark_eV": -0.3}}, "shares_within_0.3_eV_of_the_valence_band_top_percent": {"S 3p": 97, "Nb 4d": 1, "the rest": 2}, "shares_within_0.3_eV_of_the_conduction_band_bottom_percent": {"Nb 4d": 66, "S 3p": 20, "the rest": 15}, "shares_of_the_highest_filled_state_percent": {"S 3p": 98, "the rest": 1}, "shares_of_the_lowest_empty_state_percent": {"Nb 4d": 71, "S 3p": 11, "the rest": 18}}, "ground_state": {"method": "r²SCAN+rVV10", "program": "our DFT code", "energy_above_hull_meV_per_atom": 48, "magnetic_order": "none"}, "notes_on_the_results": {"notes": ["Part of Nb 4d lies far down, among the s bands, which pull its lower mark down to −7.7 eV, and can pull its centre too, which comes out at −2.41 eV, so neither is given as a value.", "The highest energy at which Rb 4p holds most of the states is −9.06 eV, and the next band begins 6.10 eV above that."]}, "run_times": {"this_property": ["Our DFT code, r²SCAN+rVV10 single point with density of states (8 atoms, 6×6×6 k-mesh, 12×12×12 k-mesh for the density of states): 23 s on 16 vCPUs (Intel Xeon)."]}}